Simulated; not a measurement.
{"formula": "Ca2Sn2S5", "space_group": "Cmc2_1", "property": "surface energy and band edges", "of": {"face": "(0 2 1)", "terminations": ["S, with Sn at 0.79 Å beneath it as cut", "SnS, with Sn at 0.71 Å beneath it as cut"]}, "method": {"name": "r²SCAN+rVV10 on a slab", "program": "dft"}, "notes": ["The cut breaks 3.3 Ca–S (2.94 Å) and 1.7 Sn–S (2.38 Å) bonds per nm², for the two new faces together.", "The slab's two sides differ, so its energy and stress are their means, and any pair of numbers is in the order of the terminations.", "The slab is bare and stoichiometric. A learned potential (PET-OMat) chose its cut.", "The values leave out spin–orbit coupling.", "The remaining notes are on the crystal's structure and ground state.", "The gap in r²SCAN+rVV10 is typically 20 to 30% too narrow, by our tests."], "caution": "Some of these results are doubtful; see the notes after them.", "values": {"mean_surface_energy_J_per_m2": null, "ionisation_energy_eV": null, "electron_affinity_eV": null}, "structure": {"cell": {"a": 3.849, "b": 19.276, "c": 12.199}, "sites": [["Ca", "4a", 0, 0.1315, 0], ["Ca", "4a", 0, 0.1472, 0.3305], ["Sn", "4a", 0, 0.2021, 0.6144], ["Sn", "4a", 0, 0.4741, 0.2545], ["S", "4a", 0, 0.0064, 0.6316], ["S", "4a", 0, 0.2749, 0.9646], ["S", "4a", 0, 0.3326, 0.6599], ["S", "4a", 0, 0.3604, 0.3294], ["S", "4a", 0, 0.4493, 0.9035]], "relaxed_in": "r²SCAN+rVV10", "starting_structure": "a calculated one from the Open Quantum Materials Database", "slab": {"atoms": 54, "thickness_A": 22.7, "surface_cell": {"a": 3.85, "b": 15.67, "gamma": 82.9}}}, "ground_state": {"method": "r²SCAN+rVV10", "program": "dft", "energy_above_hull_meV_per_atom": 108, "magnetic_order": "none"}, "notes_on_the_results": {"notes": ["As cut, the slab has an electric field inside, from a polar cut or from charge that passes between its sides, and it wasn't relaxed. Another termination of this face needn't have one. Such a field tilts a slab's levels, and makes its energy depend on its thickness. So its figures are unreliable, and none is given as a value."], "on_the_method": {"known_error": "None applies, since it gives no value."}}, "run_times": {"this_property": ["The learned potential PET-OMat, first guess at the structure, which DFT may not use (18 atoms): 9 s on 4 vCPUs (AMD EPYC).", "The learned potential PET-OMat, screening and relaxations of candidate slabs, 5 runs (at most 128 atoms): from 43 s (1 face) to 5.4 min (14 faces) on 16 vCPUs, summing to 15 min.", "r²SCAN+rVV10 relaxation in a fixed cell, 7 runs (cell with vacuum): from 23 s (36 atoms, 10 k-points, 6 steps) to 3.6 min (54 atoms, 20 k-points, 6 steps) on 16 vCPUs, summing to 12 min.", "r²SCAN+rVV10 single point, 24 runs: from 9 s (18 atoms, 52 k-points) to 12 min (108 atoms, 32 k-points, cell with vacuum) on 16 vCPUs, summing to 48 min.", "r²SCAN+rVV10 single point, 4 runs (18 atoms): from 30 s (36 k-points) to 36 s (30 k-points) on 4 vCPUs (Intel Xeon), summing to 2.1 min.", "r²SCAN+rVV10 single point with band energies, 2 runs (cell with vacuum): 3.1 min (54 atoms, 12 k-points, bands at 21 k-points) and 14 min (162 atoms, 6 k-points, bands at 9 k-points) on 16 vCPUs (Intel Xeon).", "r²SCAN+rVV10 single point with band energies, 2 runs (18 atoms, bands at 1 k-point): 9 s (20 k-points) and 36 s (60 k-points) on 4 vCPUs.", "HSE06 single point with band energies (18 atoms, 60 k-points, bands at 1 k-point): 31 s on 32 vCPUs (Intel Xeon).", "HSE06 single point (108 atoms, 2 k-points, cell with vacuum): 5.7 min on 16 vCPUs (Intel Xeon).", "Together these used 26 vCPU-hours.", "These runs were for 8 cuts of its faces together."]}}